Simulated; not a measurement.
{"formula": "N2O4", "space_group": "Im-3", "property": "Bader charges", "method": {"name": "r²SCAN+rVV10, with Bader's analysis of the density", "program": "our DFT code", "known_error": "In our tests on over 100 crystals, our DFT code's and VASP's mean charges of an element differed by 0.01 e in the median, and by about 0.3 e at most, in perchlorates, where our DFT code's match a calculation with all the electrons."}, "notes": ["A Bader charge is not an oxidation state: in a salt it's usually smaller, and in an alloy it also counts how the atoms share the space.", "Our own script averages the atoms' charges, and gives any maximum of the density on a bond between two like atoms of a non-metal or metalloid to those atoms.", "The remaining notes are on the crystal's structure and ground state.", "In a crystal of molecules, the gap in r²SCAN+rVV10 was typically 35 to 45% narrower than by G₀W₀ in our tests."], "values": {"mean_charges_e": {"N": 0.76, "O": -0.38}, "mean_basin_volumes_Å3": {"N": 6.6, "O": 14.7}}, "structure": {"cell": {"a": 7.6}, "sites": [["N", "12d", 0.3821, 0, 0], ["O", "24g", 0, 0.144, 0.3219]], "relaxed_in": "r²SCAN+rVV10", "starting_structure": "a measured one from the Crystallography Open Database"}, "ground_state": {"method": "r²SCAN+rVV10", "program": "our DFT code", "energy_above_hull_meV_per_atom": 0, "magnetic_order": "none"}, "notes_on_the_results": {"notes": ["The remaining notes are on the crystal's structure and ground state.", "Its volume ends 6% smaller than in the measured structure from which it began. The calculation leaves out thermal and zero-point expansion."]}, "run_times": {"this_property": ["Our DFT code, r²SCAN+rVV10 single point with Bader charges (18 atoms, 6×6×6 k-mesh): 18 s on 4 vCPUs (Intel Xeon)."]}}